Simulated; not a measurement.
{"material": "amorphous SiO₂/largely crystalline HfO₂ with an oxide layer of 75% Mg and 25% Ge", "family": "dipole layers between amorphous silica and largely crystalline hafnia", "design": {"dopant": "Ge", "codopant": "Mg", "share": 75}, "added_cations_1e14_per_cm2": {"Ge": 1.81, "Mg": 5.44}, "method": "Learned potentials made this structure. NEP89 quenched the two films, and PET-MAD relaxed them, and then, with every mass set to 25 u, melted the middle of the stack at 5000 K, held it at 3200 K for 4.5 ps, cooled it to 1400 K in 9 ps and then to 100 K, and relaxed it. r²SCAN at 500 eV (PAW, Γ point, dipole correction) then relaxed it for up to 12 steps, towards 0.12 eV/Å. Atoms tagged 0 stayed where the potentials put them, and those tagged 2 moved as one body. The undoped stacks' and crystalline oxides' values were calculated beforehand in the DFT code, with the same PAW files. A threshold shift is the vacuum step of a blank, which is the same stack with a layer of HfO₂, less this stack's.", "check_against_measurements": "This method missed its check: for six elements, differences between mean shifts were 0.32 V off, where 0.25 was allowed and predicting no change gives 0.44. That supports a large change's direction, and not its size. The other quantities are unchecked. No measured shift was compared for Ge.", "limits": "There is no silicon channel, gate metal or fixed charge, and the layer was put at the interface by hand. The potentials have no explicit long-range electrostatics. PET-MAD's energies favour large dipoles more than r²SCAN's do, so it probably exaggerates differences between layers. The slab's free faces can set its gap. The melt's height is fixed by an assumed volume for each oxide, which the added thickness mostly repeats.", "note": "This is one small glass. Its step scatters from glass to glass by 0.6 to 1.2 V, depending on the layer, so only the mean of many is a prediction. A state's shares are as the DFT code divides it among the atoms, and another division would give other shares.", "zero_of_the_shifts": "The blank only adds HfO₂ to HfO₂, which should shift nothing, yet its vacuum step lies 0.26 ± 0.05 V from that of the stack with no layer, for an unknown cause. So the zero of these shifts is unsure by about that much, and those from the blank were mostly more negative than the measured ones.", "threshold_shift_of_all_cells_V": {"mean": -0.305, "standard_error": 0.086, "cells": 127, "mean_from_the_stack_with_no_layer": -0.042}, "r2SCAN": {"vacuum_step_hafnia_less_silica_eV": -1.345, "slab_gap_eV": 4.242, "highest_filled_state_shares": {"Si": 0.0, "O": 0.94, "Hf": 0.05, "Mg": 0.01, "Ge": 0.0}, "lowest_empty_state_shares": {"Si": 0.0, "O": 0.39, "Hf": 0.61, "Mg": 0.0, "Ge": 0.0}, "threshold_shift_V": -0.507, "largest_force_left_eV_per_angstrom": 0.366, "dopants": {"Ge": {"effective_coordination_number": 3.94, "oxygen_bond_angstrom": 1.747, "share_of_its_oxygens_on_Si": 0.25, "share_of_its_oxygens_on_Hf": 0.62}, "Mg": {"effective_coordination_number": 3.93, "oxygen_bond_angstrom": 1.999, "share_of_its_oxygens_on_Si": 0.37, "share_of_its_oxygens_on_Hf": 0.68}}, "Si_O_Si_bridges": 42, "oxygens_on_one_Si": 13, "O_O_bonds": 0}, "structure_from_the_learned_potentials": {"cell_angstrom": [10.5, 10.5, 28.0], "elements": "Si Si Si O O O O O Si O O O O O O O O O Si O Si O O O Si O O O O O Si O Si O O Si Si O Si Si Si O O O Si O O O Si O O Si O Si Si O O O O O O O O Si O O O Si Si O Si Si Hf O O Hf Hf O Hf O O O O O O Hf O Hf O Hf Hf O O Hf Hf O O O O Hf O O Hf O O O O Hf Hf Hf O Hf O O O O O Hf O O O O O Hf O Hf Hf O Hf O O O Hf O Hf O O O O O Hf O O O O Mg O O Mg O Mg Mg Mg O O Ge Mg O O O O Ge", "tags": "101000110010010110110100101010110101100011110110011011010001100101011000122122212221121222221212122211121121112211112121112121221111222221211121111111111111111111", "positions_angstrom": [[3.897, 9.921, 12.348], [5.356, 6.507, 5.797], [5.553, 1.512, 9.096], [4.18, 5.397, 5.636], [1.628, 4.806, 5.564], [1.114, 8.47, 7.731], [4.655, 2.205, 10.274], [3.389, 0.954, 12.164], [8.049, 5.33, 6.009], [6.78, 2.412, 8.462], [0.183, 7.838, 12.431], [6.089, 2.103, 5.945], [2.906, 4.525, 7.86], [3.744, 2.565, 14.836], [0.042, 10.028, 5.932], [8.609, 3.19, 11.305], [6.849, 5.903, 11.152], [6.75, 5.894, 5.204], [3.145, 5.562, 9.136], [4.922, 7.0, 12.304], [1.043, 8.726, 6.139], [5.445, 7.787, 9.772], [2.514, 9.02, 5.58], [9.442, 9.755, 8.265], [0.525, 1.762, 9.452], [4.476, 9.098, 7.483], [2.776, 8.862, 11.778], [7.927, 3.803, 6.517], [0.934, 10.238, 12.863], [8.487, 1.21, 6.714], [9.762, 4.072, 10.625], [2.053, 1.496, 9.936], [0.017, 8.71, 8.889], [0.188, 4.674, 11.797], [3.513, 2.834, 5.923], [3.229, 2.415, 18.063], [8.777, 1.589, 11.599], [0.571, 7.324, 5.478], [4.574, 1.642, 6.296], [4.758, 7.742, 8.317], [3.186, 2.06, 10.984], [9.931, 1.11, 10.496], [6.118, 0.031, 9.405], [5.361, 9.753, 11.734], [0.358, 5.767, 5.918], [0.208, 3.342, 9.541], [0.719, 9.181, 10.26], [5.62, 6.753, 7.38], [9.351, 6.058, 8.443], [1.987, 5.571, 10.267], [8.974, 5.175, 9.728], [4.083, 9.208, 5.902], [4.506, 5.369, 10.042], [1.832, 4.871, 11.771], [9.804, 0.37, 7.136], [9.641, 7.41, 9.295], [4.896, 7.964, 5.178], [0.142, 5.61, 7.538], [4.504, 1.344, 7.901], [7.337, 0.94, 11.376], [2.636, 3.435, 11.628], [0.369, 1.413, 7.841], [4.37, 0.25, 5.479], [5.405, 6.51, 10.819], [9.456, 5.36, 5.182], [2.229, 5.642, 13.098], [3.315, 7.041, 8.484], [1.148, 9.029, 11.823], [6.707, 10.029, 10.851], [8.207, 6.273, 7.329], [3.06, 4.377, 6.237], [7.349, 2.369, 6.926], [6.498, 7.058, 17.13], [9.965, 5.124, 22.766], [6.468, 7.931, 22.821], [8.462, 10.155, 18.669], [1.218, 9.082, 22.39], [9.967, 10.374, 22.767], [8.216, 3.832, 22.395], [9.043, 9.35, 14.422], [1.217, 7.613, 21.0], [1.215, 5.088, 20.808], [2.966, 5.125, 22.761], [4.602, 0.534, 16.992], [4.739, 5.796, 17.129], [2.967, 1.249, 21.291], [9.154, 1.373, 13.131], [8.219, 9.082, 22.395], [6.464, 2.682, 22.822], [6.466, 1.246, 21.297], [1.216, 3.833, 22.39], [8.214, 2.361, 21.008], [10.099, 3.824, 18.45], [2.968, 6.499, 21.292], [8.178, 4.497, 18.536], [4.725, 10.338, 20.809], [2.288, 4.512, 15.908], [2.968, 7.935, 22.817], [4.722, 5.089, 20.81], [4.717, 3.832, 22.392], [1.235, 6.524, 17.348], [2.838, 3.739, 18.922], [3.168, 7.346, 17.521], [8.217, 7.612, 21.006], [10.367, 7.084, 15.26], [6.489, 6.117, 19.054], [8.216, 5.085, 20.811], [1.121, 4.986, 18.74], [9.792, 7.311, 17.364], [6.538, 1.751, 17.027], [4.719, 7.613, 21.003], [9.964, 1.246, 21.294], [3.088, 1.14, 19.102], [0.788, 2.335, 14.5], [2.035, 2.002, 17.04], [5.03, 8.261, 17.995], [8.216, 10.336, 20.812], [4.683, 7.499, 14.239], [6.466, 5.123, 22.769], [10.0, 0.946, 19.097], [7.525, 3.427, 16.959], [3.13, 7.292, 15.464], [1.215, 10.338, 20.808], [10.447, 0.512, 14.332], [9.97, 7.934, 22.818], [4.578, 10.074, 18.656], [4.72, 9.082, 22.392], [1.214, 2.361, 21.0], [1.071, 0.077, 18.053], [4.618, 3.029, 17.425], [6.468, 0.559, 18.963], [9.929, 6.302, 19.138], [6.468, 6.496, 21.295], [4.717, 2.363, 21.002], [9.966, 6.497, 21.293], [6.467, 10.372, 22.77], [2.968, 10.375, 22.76], [6.363, 1.08, 15.177], [2.965, 2.685, 22.816], [3.043, 6.255, 19.198], [4.937, 4.661, 18.849], [0.626, 10.468, 16.179], [9.967, 2.684, 22.819], [10.255, 9.037, 18.311], [7.908, 8.4, 17.723], [6.779, 5.695, 13.098], [6.214, 8.197, 15.384], [8.134, 0.475, 16.917], [1.612, 6.09, 14.897], [8.362, 6.774, 13.144], [8.422, 7.135, 11.115], [4.481, 0.756, 14.989], [7.372, 9.902, 15.312], [5.504, 5.644, 14.549], [2.643, 9.198, 18.194], [9.567, 7.768, 13.851], [4.39, 4.406, 15.6], [4.101, 9.6, 13.94], [6.492, 3.534, 19.244], [8.245, 5.978, 17.021], [7.775, 8.886, 10.934], [2.124, 2.854, 15.39]]}, "structure_after_r2SCAN": {"cell_angstrom": [10.5, 10.5, 28.0], "elements": "Si Si Si O O O O O Si O O O O O O O O O Si O Si O O O Si O O O O O Si O Si O O Si Si O Si Si Si O O O Si O O O Si O O Si O Si Si O O O O O O O O Si O O O Si Si O Si Si Hf O O Hf Hf O Hf O O O O O O Hf O Hf O Hf Hf O O Hf Hf O O O O Hf O O Hf O O O O Hf Hf Hf O Hf O O O O O Hf O O O O O Hf O Hf Hf O Hf O O O Hf O Hf O O O O O Hf O O O O Mg O O Mg O Mg Mg Mg O O Ge Mg O O O O Ge", "tags": "101000110010010110110100101010110101100011110110011011010001100101011000122122212221121222221212122211121121112211112121112121221111222221211121111111111111111111", "positions_angstrom": [[4.06, 9.752, 12.247], [5.356, 6.507, 5.797], [5.592, 1.466, 9.065], [4.18, 5.397, 5.636], [1.628, 4.806, 5.564], [1.114, 8.47, 7.731], [4.724, 2.097, 10.28], [3.532, 0.794, 12.132], [8.049, 5.33, 6.009], [6.78, 2.412, 8.462], [0.576, 7.635, 12.258], [6.089, 2.103, 5.945], [2.906, 4.525, 7.86], [3.942, 2.435, 14.418], [0.042, 10.028, 5.932], [8.722, 3.26, 11.475], [6.92, 5.901, 11.061], [6.75, 5.894, 5.204], [3.219, 5.535, 9.105], [4.734, 6.945, 12.012], [1.043, 8.726, 6.139], [5.558, 7.758, 9.704], [2.514, 9.02, 5.58], [9.442, 9.755, 8.265], [0.584, 1.73, 9.45], [4.476, 9.098, 7.483], [2.929, 8.832, 11.533], [7.927, 3.803, 6.517], [1.066, 10.14, 12.776], [8.487, 1.21, 6.714], [9.894, 4.075, 10.659], [2.098, 1.364, 9.916], [0.017, 8.71, 8.889], [0.354, 4.616, 11.821], [3.513, 2.834, 5.923], [3.987, 1.853, 17.464], [8.85, 1.587, 11.647], [0.571, 7.324, 5.478], [4.574, 1.642, 6.296], [4.758, 7.742, 8.317], [3.256, 1.892, 10.96], [9.958, 1.151, 10.501], [6.234, 0.005, 9.326], [5.544, 9.687, 11.655], [0.358, 5.767, 5.918], [0.3, 3.317, 9.569], [0.742, 9.218, 10.21], [5.62, 6.753, 7.38], [9.351, 6.058, 8.443], [2.153, 5.5, 10.313], [9.072, 5.143, 9.741], [4.083, 9.208, 5.902], [4.662, 5.276, 9.837], [2.002, 4.722, 11.764], [9.804, 0.37, 7.136], [9.627, 7.413, 9.282], [4.896, 7.964, 5.178], [0.142, 5.61, 7.538], [4.504, 1.344, 7.901], [7.385, 1.035, 11.305], [2.708, 3.261, 11.572], [0.369, 1.413, 7.841], [4.37, 0.25, 5.479], [5.469, 6.428, 10.679], [9.456, 5.36, 5.182], [2.515, 5.325, 13.123], [3.315, 7.041, 8.484], [1.323, 8.975, 11.705], [6.85, 10.073, 10.78], [8.207, 6.273, 7.329], [3.06, 4.377, 6.237], [7.349, 2.369, 6.926], [7.085, 6.727, 16.714], [10.578, 4.625, 22.256], [7.082, 7.432, 22.311], [9.043, 9.84, 18.138], [1.832, 8.583, 21.88], [10.58, 9.875, 22.257], [8.829, 3.332, 21.885], [9.355, 9.028, 14.134], [1.83, 7.113, 20.49], [1.829, 4.589, 20.298], [3.579, 4.625, 22.252], [4.916, 0.466, 16.699], [5.345, 5.484, 16.624], [3.58, 0.749, 20.782], [9.21, 1.214, 13.144], [8.832, 8.582, 21.885], [7.077, 2.182, 22.312], [7.079, 0.746, 20.787], [1.83, 3.333, 21.88], [8.828, 1.861, 20.498], [10.767, 3.373, 17.918], [3.581, 5.999, 20.782], [8.884, 4.123, 18.003], [5.339, 9.838, 20.299], [2.506, 4.178, 15.933], [3.581, 7.435, 22.307], [5.336, 4.589, 20.3], [5.331, 3.333, 21.882], [1.81, 6.31, 16.99], [3.566, 3.204, 18.398], [3.764, 7.008, 17.152], [8.831, 7.112, 20.496], [10.761, 6.818, 14.995], [7.058, 5.707, 18.594], [8.829, 4.586, 20.302], [1.829, 4.476, 18.116], [10.333, 6.992, 17.053], [7.194, 1.616, 16.629], [5.333, 7.113, 20.494], [10.578, 0.747, 20.784], [3.638, 0.709, 18.691], [0.933, 2.135, 14.403], [2.591, 1.558, 16.643], [5.634, 7.946, 17.581], [8.83, 9.837, 20.302], [5.135, 7.178, 13.902], [7.08, 4.623, 22.259], [10.565, 0.609, 18.634], [8.449, 3.033, 16.349], [3.65, 6.912, 15.149], [1.829, 9.838, 20.298], [10.576, 0.298, 14.31], [10.583, 7.434, 22.308], [5.163, 9.725, 18.226], [5.334, 8.583, 21.882], [1.828, 1.862, 20.491], [1.675, -0.294, 17.741], [5.235, 2.802, 16.75], [7.056, 0.211, 18.451], [10.49, 5.767, 18.647], [7.082, 5.996, 20.786], [5.331, 1.863, 20.492], [10.58, 5.998, 20.784], [7.081, 9.873, 22.261], [3.582, 9.875, 22.25], [6.688, 0.874, 14.846], [3.578, 2.185, 22.306], [3.697, 5.734, 18.688], [5.5, 4.267, 18.292], [1.075, 10.093, 15.904], [10.581, 2.184, 22.309], [10.813, 8.676, 18.024], [8.476, 8.065, 17.328], [7.427, 5.007, 12.726], [6.701, 7.887, 15.009], [8.709, 0.177, 16.352], [1.979, 5.849, 14.859], [8.718, 6.483, 12.869], [8.417, 7.177, 11.01], [4.802, 0.653, 14.633], [7.657, 9.668, 14.826], [5.935, 5.302, 13.971], [3.259, 8.827, 17.812], [9.931, 7.466, 13.598], [4.789, 4.144, 15.098], [4.334, 9.362, 13.806], [7.117, 3.064, 18.48], [8.795, 5.636, 16.578], [7.97, 8.985, 10.93], [2.372, 2.595, 15.151]]}, "run_times": ["melt and quench of 2 cells with the learned potential PET-MAD, 64 runs (162 atoms): 1,965 to 5,062 s each on 4 vCPUs (AMD EPYC, Intel Xeon).", "r²SCAN relaxation, 128 runs (162 atoms): 95 to 1,274 s each on 16 vCPUs (AMD EPYC, Intel Xeon).", "HSE06 single point, 3 runs (162 atoms): 422 to 584 s each on 16 vCPUs (AMD EPYC)."]}